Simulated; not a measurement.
{"formula": "Cu2TeS", "space_group": "R3m", "property": "Bader charges", "method": {"name": "r²SCAN, with Bader's analysis of the density", "program": "our DFT code", "known_error": "In our tests on over 100 crystals, our DFT code's and VASP's mean charges of an element differed by 0.01 e in the median, and by about 0.3 e at most, in perchlorates, where our DFT code's match a calculation with all the electrons."}, "notes": ["Sites are numbered by element in the order of the structure's list, and are given only where an element's atoms differ by 0.05 e or more.", "A Bader charge is not an oxidation state: in a salt it's usually smaller, and in an alloy it also counts how the atoms share the space.", "Our own script averages the atoms' charges, and gives any maximum of the density on a bond between two like atoms of a non-metal or metalloid to those atoms.", "Electrons between the atoms, as in an electride, count as an atom's unless the density has a maximum there.", "The values leave out spin–orbit coupling."], "caution": "The crystal's structure or ground state is in some doubt; see the notes after the results.", "structure": {"cell": {"a": 3.809, "c": 19.74}, "sites": [["Cu", "3a", 0, 0, 0], ["Cu", "3a", 0, 0, 0.4721], ["Te", "3a", 0, 0, 0.6038], ["S", "3a", 0, 0, 0.1112]], "relaxed_in": "r²SCAN", "starting_structure": "a calculated one from the Alexandria database"}, "values": {"mean_charges_e": {"Cu": 0.44, "Te": -0.13, "S": -0.74}, "charges_of_unlike_sites_e": {"Cu1": 0.31, "Cu2": 0.56}, "mean_basin_volumes_Å3": {"Cu": 14.3, "Te": 30.8, "S": 23.3}}, "ground_state": {"method": "r²SCAN", "program": "our DFT code", "energy_above_hull_meV_per_atom": 39, "magnetic_order": "none"}, "repeats": [{"of": "Bader's analysis", "report": ["The program critic2 divided VASP's r²SCAN density of our DFT code's structure among the atoms by Bader's method.", "Bader charges, in e, as each element's mean: Cu +0.42, Te −0.12 and S −0.72.", "Where an element's atoms differ, their charges by site are: Cu1 +0.30 and Cu2 +0.54."]}], "notes_on_the_results": {"notes": ["The remaining notes are on the crystal's structure and ground state.", "Another structure of this formula, one from Alexandria in space group P-4m2, lies 38 meV per atom below the crystal."]}, "run_times": {"this_property": ["Our DFT code, r²SCAN single point with Bader charges (4 atoms, 2,916 k-points): 40 s on 4 vCPUs (Intel Xeon)."]}}